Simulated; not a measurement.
{"formula": "MgZnS2", "space_group": "P-4m2", "property": "quasiparticle band gap", "method": {"name": "G₀W₀ from r²SCAN, without phonons or spin–orbit coupling, but for the values that name the coupling", "program": "dft", "known_error": "In our tests on 44 semiconductors without heavy atoms, none an oxide, G₀W₀ from r²SCAN missed the measured band gap by 0.15 eV on average, and was more often too wide."}, "notes": ["For the gap with spin–orbit coupling, each band edge is moved as the coupling moves it in r²SCAN.", "Excitons absorb light below this gap: by some tens of meV in a covalent semiconductor, by up to several tenths of an eV in an oxide, and by 1 to 4 eV where molecular ions or separate groups, such as NO₂⁻ or VO₄³⁻, hold them.", "The DFT code gives the quasiparticle levels, and our own scripts extrapolate them in plane waves and k-points and interpolate them onto a denser mesh of k-points."], "values": {"band_gap_eV": 4.49, "gap_type": "direct", "valence_top_at": "Γ", "conduction_bottom_at": "Γ", "least_direct_gap_eV": 4.49, "numerical_error_eV": 0.06, "quasiparticle_weight_at_valence_top": 0.78, "quasiparticle_weight_at_conduction_bottom": 0.82, "gap_between_the_same_states_in_r²SCAN_eV": 3.23, "gap_between_the_same_states_with_bare_exchange_eV": 10.3, "band_gap_with_spin_orbit_eV": 4.46, "least_direct_gap_with_spin_orbit_eV": 4.46}, "structure": {"cell": {"a": 3.901, "c": 5.545}, "sites": [["Mg", "1a", 0, 0, 0], ["Zn", "1c", 0.5, 0.5, 0.5], ["S", "2g", 0, 0.5, 0.2626]], "relaxed_in": "r²SCAN", "starting_structure": "a calculated one from the Materials Project"}, "ground_state": {"method": "r²SCAN", "program": "dft", "energy_above_hull_meV_per_atom": 31, "band_gap_eV": 3.23, "magnetic_order": "none"}, "notes_on_the_results": {"notes": ["On 64 k-points, with the screening and the empty bands cut off at 100 eV, G₀W₀'s gap is an unconverged 4.33 eV. Extrapolating the mesh, from 32 and 64 points, changes that by +0.04 eV. Extrapolating the basis, by runs with harder PAW files and cutoffs of up to 400 eV on a coarser mesh, and by a remainder that is fitted to higher cutoffs in small cells, changes it by +0.12 eV. The numerical error is about ±0.06 eV, mostly from the basis."]}, "run_times": {"this_property": ["G₀W₀@r²SCAN quasiparticle energies with their ground state, 6 runs (4 atoms): from 9 s (4 k-points, 209 bands, 100 eV screening cutoff) to 36 s (4 k-points, 1,554 bands, 400 eV screening cutoff) on 4 vCPUs (Intel Xeon), summing to 2.0 min.", "r²SCAN single point with band energies (4 atoms, 96 k-points, bands at 8 k-points): 5 s on 4 vCPUs (Intel Xeon).", "r²SCAN+SOC single point with band energies (4 atoms, 96 k-points, with a search for the band edges over many further k-points): 9 s on 4 vCPUs (Intel Xeon 6975P-C).", "Together these used 8.9 vCPU-minutes."]}}